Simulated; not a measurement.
{"film": "Co", "face": "Co(0001)", "precursor": "CoCl2", "co_reactants": ["(CH3)2NNH2"], "about": "A calculated cycle of thermal atomic layer deposition (ALD), in growth on one face of the film itself, so it says nothing of nucleation on another material. Its values are calculated, and use a measurement only where they say so. The precursor and the process may never have been tried, and volatility wasn't calculated. * marks an adsorbed species, (g) a gas and (s) a solid. Formulas show which atoms are joined, and no multiple bonds.", "caveat": "In rev-vdW-DF2's tests of this slab with Cl, CO and an adatom, a finer k-mesh than the energies' moved an energy of adsorption by up to 0.02 eV (1.2%), a wider cell (where the site was the same) by 0.01 eV (0.7%), and more held layers by 0.02 eV (0.9%), where the percentages are of those energies' mean size. r²SCAN+rVV10 makes the clean slab a stronger magnet than rev-vdW-DF2 does (1.80 μB an atom against 1.67), and can stand apart on it: counted from CH₄ and H₂, it puts a C atom 0.67 eV higher, against at most 0.13 on the pure metals without spin.", "series": ["Thermal ALD on Co(0001) with (CH3)2NNH2, in which the metal's precursor changes", "Thermal ALD on Co(0001) from CoCl2, in which the co-reactant changes", "Thermal ALD from CoCl2 and (CH3)2NNH2, in which the film or its face changes"], "conditions": "CoCl2 at 10 Pa for 2 s, then (CH3)2NNH2 at 100 Pa for 10 s, each followed by 5 s in vacuum. Single CoCl2 units are in equilibrium with larger molecules, which are taken to land as such units with no barrier.", "method": {"slab": "The slab was cut from the crystal at rev-vdW-DF2's lattice (a = 2.478, c = 4.003 Å), and is 6.0 Å thick, with its lowest 50% of atoms held. It's a magnet in rev-vdW-DF2, with up to 1.7 μB on an atom, and the learned potentials that proposed its structures take no spin.", "dft": "Plane-wave PAW DFT in our DFT code. Each adsorbed fragment and each step was calculated alone on a slab about 11 to 14 Å wide. Learned potentials proposed poses and paths, and rev-vdW-DF2 gave the structures and the adsorbates' harmonic vibrations. r²SCAN+rVV10, optB88-vdW and RPBE are single points on those. optB88-vdW is close kin to rev-vdW-DF2, so their agreement shows little. RPBE has no dispersion, and can leave a molecule unbound on those structures, which acts as a false barrier to its landing, so its kinetics means little for bulky precursors.", "network": "The steps were listed by rule: the loss of each ligand, the scissions of small fragments, chosen transfers of H and of ligands, and the ways to volatile products. A step outside that list may be faster. A metal complex or silane that any of our cycles doses is taken only in the pose in which it lands, even where a step makes it on the face. Some have a form that is lower by 0.2 to about 2 eV, so such a step can be far too slow. A larger ligand breaks down only by the one or two routes that a rough search with the learned potential PET-MAD found easiest, and takes H in one order. That choice matters: for one Ru precursor, adding other cycles' carbon fragments cut the growth 7 to 600 times, and the precursor's own deposition thousands of times.", "rates": "Harmonic transition-state theory, on the adsorbates' own modes less a saddle's lowest, with those under 50 cm⁻¹ raised to that, and ideal gases with their full entropy. There's no tunnelling, and equivalent paths count once. Diffusion and a molecule's landing in its adsorbed state are assumed to have no barrier. An atom joins or leaves a solid, with no barrier, as a bare adatom. On a flat face a lone one usually lies well above the solid, so the last ligand may leave more easily at a real step or island. A metal atom can also do so with one of the face's O, as at a kink, and in a further run with one halogen. Either can give etching, which may or may not be real. Where DFT's layers of a compound film's own elements, or of Al or Zn, gather into islands, atoms also pass straight between those and the solids, which can speed etching as well as growth, though a step's values are a lone adatom's. Other atoms first have to leave theirs.", "simulation": "Our own mean-field rate equations, with 15 sites a nm² and nothing fitted to measurements, ran from the clean face for up to 100 cycles. Residues can go on building up for thousands, so even a growth that isn't marked as still changing may later fall, or stop. By-products never return, one with a metal, Si or B but no C or H leaves no faster than its vapour pressure in that functional allows (where it isn't also a reactant, and the calculated solids and 100 Pa of O2 can make it up; RPBE's is often many powers of ten above the others', and can give false etching), and the face keeps its structure. In a cycle, residues stay on top and block the face, and a solid that their chemical potentials favour is only noted. The precursor was also run by itself, on the steps that all its cycles on this face share, and once more with its metal's carbides, nitrides, oxides and phosphides free to grow and one atomic layer of the film within reach. Any carbon of its own can also become graphite, with no barrier, in a third such run, and in no other. In those three its own O, and its N except on a nitride, are crowded as its other fragments are. No other solid has a surface of its own, so the model can miss the growth of an oxide that ends a real window. The cycles ended sooner only where they repeated exactly, or were very slow to integrate. Any others are marked as still changing if their deposit varied by over 5% plus 0.005 atoms a nm² in the last 30, unless they swing. A swing's mean can depend on the time steps. Bare foreign adatoms that are under 1e-20 a site name no solid, unless the face also holds islands of them, or bare carbon chains.", "crowding": "A fragment's binding weakens as in DFT's layers of it, or of one with the same two or more atoms other than H, and steeply beyond the densest, which a small cell can make too sharp for a large ligand. Any other, and NH3, is raised by the layer's spreading pressure times its van der Waals footprint, and if it's volatile by at most its binding. Any attraction in DFT's layers is left out, unless single atoms gather into islands. A gas with a calculated vapour pressure counts as volatile above 1e-4 Pa, a sharp switch that can itself start or stop the growth. Only this cycle's own layers lend their curves, so another cycle on this face may crowd the same fragment differently. A molecule that may lie on top of the layer takes almost no room, so one that evaporates slowly can pile up past a layer. A metal complex's saddle is raised as its reactants are, and any other by the mean of its two sides. There are no hydrogen bonds between unlike species, so NH3 and H2O are hindered too much. In 5678 of our rev-vdW-DF2 calculations of a fragment or a saddle in a layer of another, made after this rule was chosen, the mean rise was 0.52 eV, and 0.80 eV by this rule, whose mean error was 0.50 eV (77% of the rises' mean size). 40% of those layers were of O, CO, Cl or F, and 75% on pure metals. A full layer can jam, since a step's products need their whole size in it, which can give a false lack of growth. Growth can be very sensitive to those sizes: making one residue 7% smaller cut one cycle's a hundredfold, and giving fragments that differ only in H their own sizes, in place of one, moved some onsets by over 200 K, in several functionals alike. The model also assumes that H crowds only H, that bare metal atoms crowd only each other, that a co-reactant's own O, N, halogen, Si, B, Al or Zn species crowd only each other (but for O beside a halide or oxide precursor), and that all the rest crowd each other. In DFT's layers those groups do crowd each other. The assumption stands in for a real layer's defects and for reactions on top of it, so the groups' amounts can add up to more than a real face holds. One further run has a single group. Where a layer was calculated in two cells, and its lone fragment binds more strongly in the wider one than in the narrower, that gain is left out, as is any smaller repulsion."}, "checks_against_measurements": ["This model missed our pass mark against published processes (70% of each outcome right, and temperatures within 50 K, better than guessing their median and 75% in order). So did an earlier version, whose cases guided its changes. It ran at its own doses, on flat faces, and is fitted to no case, but wasn't built blind to any. Growth counted, self-limited or not, at any temperature that the paper tried, unless one foreign solid stayed favoured. The figures are rev-vdW-DF2's. Its new cases are too few for a pass. Of 6 processes that grew the metal, it grew it in 3, but all of those are just old cases with one more dose. In 6 that grew an oxide or a nitride, it grew no metal, but nothing else either. For 7 precursors, its temperatures of decomposition were a mean 219 K from the published ones (42% of the absolute temperature; +162 K with its sign), or 120 K (23%; +40 K) if their carbon can become graphite, against 85 K for guessing their median. Many of the published ones are only upper bounds, and one is disputed. On the old cases, which are no test of the changes, it grew the metal in 19 of the 24 that did (RPBE in 4, and rev-vdW-DF2 in 2 if every adsorbate crowds every other), and wrongly in 3 of the 11 that didn't. It was off by 78 K (16%; +58 K) in 18 lowest reported temperatures of growth, against 47 K for guessing, and by 267 K (50%; +255 K) in 8 of decomposition, or 126 K (24%; +37 K) with graphite, against 86 K. Temperatures outside 50 to 650 °C count as those ends, and without graphite 9 of the 15 precursors didn't decompose below 650 °C. Most of the processes that grew the metal burn the ligands of Ru, Rh or Ir, and none confirms the model's growth from a chloride, or of a silicide or an aluminide.", "The model also missed our pass mark on published processes for Co, Cu, Ni, Pt, W and four nitrides, with no silicide or aluminide among them. They were listed beforehand, but the model was then changed after runs on closely related cycles, and a few weren't calculated. In rev-vdW-DF2 it grew the metal in 13 of 15 that did (7 if every adsorbate crowds every other, and 4 in RPBE), though two of those were only a Cu precursor's own decomposition. The count stayed at 13 until more of nitrogen's steps were added, which made it 14, but that came after these results had been seen, so the gain is no test. It grew the metal in just 2 of 12 more that had been set aside as poorer tests. It grew a conducting nitride in 2 of 10 that did, and only from 450 °C. Of 28 that gave an oxide, another nitride or nothing, it wrongly grew the conductor in 11 (4 with that crowding), and nothing in 14. With O₂ or O₃ as the only co-reactant, all 12 processes of Co, Cu, Ni and W really gave oxides, but it gave the metal in 7. It was off by a mean 122 K (23% of the absolute temperature; +89 K with its sign) in 11 lowest reported temperatures of growth, most of all on the nitrides, against 79 K for guessing their median. In 11 temperatures of decomposition, many only bounds and none on Cu or Ni, it was off by 264 K (51%; +264 K), or 135 K (26%; +84 K) with graphite, against 66 K. Those figures count as 650 °C the 2 that didn't grow below that, and the 7 that didn't decompose (1 with graphite).", "Against the tabulated enthalpies of 26 whole reactions of 12 precursors (halides, carbonyls and RuO₄), for each molecule of precursor, the mean absolute error was 1.57 eV (47% of the mean size) in rev-vdW-DF2, 1.59 (47%) in r²SCAN+rVV10, 1.94 (57%) in optB88-vdW and 1.76 (52%) in RPBE. Every one was too far uphill in every method, so the methods' spread doesn't show this error. VASP repeated three of them in all but RPBE, and was a further 0.05 to 0.36 eV uphill (2% to 13% of the error). In rev-vdW-DF2, 93 differences between them of over 0.3 eV (5.1 on average) were 15% off, and 95% had the right sign. So rev-vdW-DF2 missed our pass mark (0.5 eV and 15%). For 3 that burn two precursors' ligands, the mean absolute error was 5.53 eV (8.9% of the mean size) in rev-vdW-DF2, 4.46 (7.1%) in r²SCAN+rVV10, 5.67 (9.1%) in optB88-vdW and 4.88 (7.8%) in RPBE. So rev-vdW-DF2 missed our pass mark (the same).", "Against 15 barriers of small molecules on Ru, Rh, Ir and NiAl, derived from measurements (three are those of functionals that match molecular beams, one of them RPBE), the mean absolute error was 0.41 eV (46% of the mean size) in rev-vdW-DF2, 0.50 (55%) in r²SCAN+rVV10, 0.35 (39%) in optB88-vdW and 0.16 (18%) in RPBE. On average rev-vdW-DF2 put the 7 from the gas 0.56 eV (77%) too low, the 5 splittings on the surface 0.29 eV (31%) too low and the 3 recombinations 0.28 eV (22%) too high. In rev-vdW-DF2, 29 differences between them of over 0.2 eV (0.87 on average) were 58% off, and 86% had the right sign. So rev-vdW-DF2 missed our pass mark (0.2 eV and 25%, with differences under 50% off and 85% right in sign). RPBE met it. Trends between faces are barely tested. No measured case had a halogen, a precursor or a large ligand, or was on Mo or a silicide.", "Against 9 binding energies of H, O and small molecules on Ru, Rh and Ir, derived from measurements, the mean absolute error was 0.33 eV (29% of the mean size) in rev-vdW-DF2, 0.49 (43%) in r²SCAN+rVV10, 0.33 (29%) in optB88-vdW and 0.29 (25%) in RPBE. In rev-vdW-DF2, all of them were too strong. RPBE's error is mostly that of NH₃ and two alkanes, which it binds too weakly or not at all. In rev-vdW-DF2, 7 differences between them of over 0.2 eV (0.61 on average) were 25% off, and 100% had the right sign. So rev-vdW-DF2 missed our pass mark (0.2 eV and 25%, with differences under 50% off and 85% right in sign). Trends between faces are barely tested. No measured case had a halogen, a precursor or a large ligand, or was on Mo or a compound."], "this_network": {"fragments": 51, "steps": {"with a saddle": 81, "with no saddle on their lowest proposed path": 1, "with an estimated top": 1, "dropped, since a fragment of theirs falls apart by itself": 2, "left out for want of a value": 2}, "layers": 12, "left_out": ["CH3NH2* → CH3* + NH2*", "NH3* + Cl* → NH2* + HCl*"]}, "how_steps_are_given": "Each functional's list is the reaction energy and the barrier (electronic, in eV), and log10 of the rate constant per second at 200, 300 and 400 °C. All are for the bare face, and count from reactants that lie apart, so crowding changes them. A rate is the constant times each reactant's coverage, and a landing's is for one site at its dose's pressure. The bonds and the prefactor are rev-vdW-DF2's, and the prefactor goes with the electronic barrier at 300 °C. The lists of fastest steps rank only scissions, chosen transfers and desorption, and not additions or most other reverse steps, which may be faster.", "cycle": {"simulation": "rev-vdW-DF2's at 300 °C", "outcome": "unlimited growth", "its last cycle's balance for each Co atom, to two figures, without traces but with side reactions, which an endless supply of gas can make huge": "0.51 [CoCl2]2(g) → Co(s) + Cl2(g)", "doubt": "For its gases to leave at 300 °C, the model's crowding has to weaken their binding: Cl2's by at least 2.8 eV. On a real face they may stay, or react in another way.", "route": "One closed route along that cycle's net flows, for one unit of Co. Others run beside it, so its net reaction needn't be the balance. By rev-vdW-DF2's free energies, about 1e-4 Pa of each by-product would stop it, and the model lets none build up. On balance this route takes up no (CH3)2NNH2.", "net": {"reaction": "1/2 [CoCl2]2(g) → Co(s) + Cl2(g)", "electronic energy, and free energy at 200, 300 and 400 °C with each gas at 1 bar, in eV": {"rev-vdW-DF2": [1.0, 0.86, 0.83, 0.81], "r²SCAN+rVV10": [1.73, 1.59, 1.56, 1.54], "optB88-vdW": [1.14, 0.99, 0.97, 0.94], "RPBE": [1.41, 1.27, 1.24, 1.22]}, "agreement": "The functionals agree on the sign at 300 °C, where they differ by up to 0.73 eV, or 63% of its mean size.", "by_other_methods": {"about": "Enthalpy at 298 K, partly from measurement. The gases and the solid's free atoms are in each method, in Gaussians, with rev-vdW-DF2's vibrations. The atoms condense by their elements' measured enthalpies of sublimation (CRC Handbook, 2000), and a compound forms from its elements in rev-vdW-DF2. It has no spin–orbit coupling, whose lowering of a heavy atom would put deposition further downhill. No rate or simulation uses it. Against the tabulated enthalpies of 12 reductions of gaseous halides and oxides by H₂, the mean absolute error was 0.46 eV (20% of the mean size) in ωB97M-V, 0.55 (23%) in ωB97M(2) and 0.35 (15%) in CCSD(T). So ωB97M-V missed our pass mark (0.5 eV and 15%). On the 26 reactions by which the slabs' methods were checked, the mean absolute error was 0.72 eV (21% of the mean size) in ωB97M-V, 0.85 (25%) in ωB97M(2) and 0.32 (9.4%) in CCSD(T). On the 3 that burn ligands, the mean absolute error was 1.68 eV (2.7% of the mean size) in ωB97M-V, 1.68 (2.7%) in ωB97M(2) and 0.32 (2.1%) in CCSD(T) (on the 1 that gave a value). No scored case had Rh or Ir. The double hybrid ωB97M(2) can break down on Ni and Co complexes: it gives 4.0 eV for Ni(CO)4 → Ni + 4 CO, over twice CCSD(T)'s 1.9. No scored case had Co.", "enthalpy_at_25_°C_eV": {"ωB97M-V": 1.66, "ωB97M(2)": 1.85}}}, "doses": [{"dose": "CoCl2", "sum": "1/2 [CoCl2]2(g) → Co(s) + Cl2(g)", "steps": [{"step": "[CoCl2]2(g) → 2 CoCl2*", "times": "1/2", "rev-vdW-DF2": [-5.22, 0.0, 3.7, 3.6, 3.3], "r²SCAN+rVV10": [-4.8, 0.0, 3.7, 3.5, 2.7], "optB88-vdW": [-5.14, 0.0, 3.7, 3.6, 3.1], "RPBE": [-2.94, 0.0, 3.1, 1.4, 0.1]}, {"step": "CoCl2* → CoCl* + Cl*, with no saddle by assumption", "note": "Many starts of CoCl2* fell apart as they relaxed on the learned potential PET-MAD, so the simulation lets it split and rejoin with no saddle, beside any path that has one. DFT didn't test that.", "reaction_energy_eV": {"rev-vdW-DF2": 0.04, "r²SCAN+rVV10": -0.18, "optB88-vdW": 0.05, "RPBE": -0.19}}, {"step": "CoCl* → Co* + Cl*", "rev-vdW-DF2": [-0.14, 0.14, 10.5, 10.8, 11.0], "r²SCAN+rVV10": [-0.17, 0.06, 11.4, 11.5, 11.6], "optB88-vdW": [-0.09, 0.18, 10.1, 10.4, 10.6], "RPBE": [0.21, 0.5, 6.7, 7.6, 8.3], "bonds_at_the_saddle": "Co–Cl 3.10 Å", "log10_prefactor": 12.0}, {"step": "2 Cl* → Cl2(g)", "note": "No minimum was found for Cl2*, whose pieces stand for it.", "rev-vdW-DF2": [4.75, 4.75, -34.1, -25.4, -19.3], "r²SCAN+rVV10": [5.43, 5.43, -41.4, -31.4, -24.5], "optB88-vdW": [4.73, 4.73, -33.9, -25.2, -19.2], "RPBE": [3.79, 3.79, -23.9, -17.0, -12.2], "log10_prefactor": 16.3}, {"step": "Co* → Co(s)", "reaction_energy_eV": {"rev-vdW-DF2": -1.03, "r²SCAN+rVV10": -0.95, "optB88-vdW": -0.98, "RPBE": -0.94}}]}]}, "competing_reactions": {"fastest_steps_of_each_reactant_and_ligand": {"CoCl2*": [{"step": "CoCl2* → CoCl* + Cl*, with no saddle by assumption", "values": "as above"}, {"step": "CoCl2* → CoCl* + Cl*", "rev-vdW-DF2": [0.04, 0.23, 10.1, 10.5, 10.9], "r²SCAN+rVV10": [-0.18, 0.1, 11.5, 11.7, 11.8], "optB88-vdW": [0.05, 0.25, 9.9, 10.4, 10.7], "RPBE": [-0.19, 0.29, 9.6, 10.1, 10.5], "bonds_at_the_saddle": "Co–Cl 2.83 Å", "log10_prefactor": 12.6}, {"step": "CoCl2* → CoCl2(g)", "rev-vdW-DF2": [3.39, 3.39, -18.4, -12.3, -8.0], "r²SCAN+rVV10": [3.11, 3.11, -15.4, -9.8, -5.9], "optB88-vdW": [3.31, 3.31, -17.6, -11.6, -7.4], "RPBE": [1.99, 1.99, -3.5, 0.0, 2.5], "log10_prefactor": 17.5}], "(CH3)2NNH2*": [{"step": "(CH3)2NNH2* → CH3N(CH2)NH2* + H*", "rev-vdW-DF2": [-0.16, 0.79, 5.8, 7.0, 7.9], "r²SCAN+rVV10": [-0.15, 0.89, 4.7, 6.1, 7.1], "optB88-vdW": [-0.04, 0.89, 4.7, 6.1, 7.1], "RPBE": [0.13, 1.0, 3.5, 5.2, 6.3], "bonds_at_the_saddle": "C–H 1.50 Å", "log10_prefactor": 13.9}, {"step": "(CH3)2NNH2* → (CH3)2NNH2(g)", "rev-vdW-DF2": [1.32, 1.32, 4.5, 6.8, 8.3], "r²SCAN+rVV10": [1.51, 1.51, 2.5, 5.1, 6.9], "optB88-vdW": [1.35, 1.35, 4.2, 6.5, 8.1], "RPBE": [0.09, 0.09, 13.0, 13.1, 13.1], "log10_prefactor": 18.3}]}, "the_precursor_alone": {"about": "One dose and purge of the precursor on the clean face at 400 °C, in rev-vdW-DF2's simulation.", "gases_given_off_less_taken_up_per_nm2": {"CoCl2(g)": -11, "Cl2(g)": 9.1, "[CoCl2]2(g)": -1.3}, "left_on_each_nm2": {"Cl*": 8.2}, "doubt": "For its gases to leave at 400 °C, the model's crowding has to weaken their binding: Cl2's by at least 2.4 eV. On a real face they may stay, or react in another way.", "one_of_its_routes": "CoCl2(g) → Co(s) + Cl2(g)", "steps": [{"step": "CoCl2(g) → CoCl2*", "rev-vdW-DF2": [-3.39, 0.0, 1.3, 2.7, 3.5], "r²SCAN+rVV10": [-3.11, 0.0, 2.1, 3.2, 3.7], "optB88-vdW": [-3.31, 0.0, 1.7, 3.0, 3.6], "RPBE": [-1.99, 0.0, 3.7, 3.8, 3.8]}, {"step": "CoCl2* → CoCl* + Cl*, with no saddle by assumption", "values": "as above"}, {"step": "CoCl* → Co* + Cl*", "values": "as above"}, {"step": "2 Cl* → Cl2(g)", "values": "as above"}, {"step": "Co* → Co(s)", "values": "as above"}]}, "by_thermodynamics": {"about": "Each reactant's most favourable overall reaction by itself or with the film, whatever its rate, among the calculated solids and this network's gases, by rev-vdW-DF2's free energy at 300 °C.", "CoCl2": {"reaction": "[CoCl2]2(g) → 2 CoCl2(s)", "electronic energy, and free energy at 200, 300 and 400 °C with each gas at 1 bar, in eV": {"rev-vdW-DF2": [-2.24, -1.0, -0.76, -0.52], "r²SCAN+rVV10": [-3.19, -1.95, -1.71, -1.47], "optB88-vdW": [-2.57, -1.34, -1.09, -0.85], "RPBE": [-0.48, 0.75, 1.0, 1.24]}, "agreement": "The functionals disagree on the sign at 300 °C, where they differ by up to 2.71 eV, or 238% of its mean size."}, "(CH3)2NNH2": {"reaction": "(CH3)2NNH2(g) → N2(g) + 2 CH4(g)", "electronic energy, and free energy at 200, 300 and 400 °C with each gas at 1 bar, in eV": {"rev-vdW-DF2": [-1.71, -3.26, -3.54, -3.81], "r²SCAN+rVV10": [-1.76, -3.32, -3.59, -3.87], "optB88-vdW": [-1.83, -3.38, -3.66, -3.94], "RPBE": [-2.3, -3.86, -4.13, -4.41]}, "agreement": "The functionals agree on the sign at 300 °C, where they differ by up to 0.59 eV, or 16% of its mean size."}}, "decomposition_in_the_gas": {"method": "Single points in Gaussian bases in our DFT code, on PBE0-D3(BJ) structures, for the single steps that a search with the learned potential OrbMol-v2 found likeliest. Saddles have transition-state theory's rates, and bonds that break without one a ceiling, from rejoining at every collision. The rates are for 10 Pa of the vapour in 100 Pa of N2, and are forward ones alone, so less is lost where the products rejoin. Surfaces, chains and routes of several steps aren't counted, and can be far faster. Against 5 measured rates of silanes' and aluminium alkyls' eliminations at high pressure, the rates were off by a mean factor of 18.1 in ωB97M-V, 19.8 in PBE0-D3(BJ) and 86.0 in r²SCAN-D4. As free-energy barriers, in ωB97M-V, 8 differences between them of over 0.2 eV (0.68 on average) were 29% off, and 100% had the right sign. So ωB97M-V missed our pass mark (tenfold, with differences under 50% off and 85% right in sign). No transition metal's rate was checked, nor the slowing at low pressure. These rates aren't in the simulation.", "CoCl2": {"fastest_at_400_°C": "CoCl2 → CoCl + Cl", "doubts": ["The splitting of Co2Cl4 isn't counted as decomposition. In ωB97M-V, under 0.1% of the formula units in 10 Pa are single CoCl2 at 100 °C, and 99.2% at 400 °C. The total lacks their reactions with each other, and the oligomers' own channels."], "log10 of a ceiling on the calculated channels' forward rate per second at 200, 300 and 400 °C": {"ωB97M-V": [-34.8, -26.1, -20.5], "PBE0-D3(BJ)": [-35.9, -26.8, -21.1], "r²SCAN-D4": [-36.8, -27.6, -21.7], "ωB97M(2)": [-34.3, -25.6, -20.1], "CCSD(T)": [-36.7, -27.6, -21.9]}}, "(CH3)2NNH2": {"fastest_at_400_°C": "(CH3)2NNH2 → N(CH3)2 + NH2", "log10 of a ceiling on the calculated channels' forward rate per second at 200, 300 and 400 °C": {"ωB97M-V": [-9.6, -4.9, -1.7], "PBE0-D3(BJ)": [-8.5, -4.0, -1.1], "r²SCAN-D4": [-6.3, -2.5, 0.1], "ωB97M(2)": [-10.2, -5.3, -2.0], "CCSD(T)": [-9.4, -4.7, -1.6]}}}}, "simulated_growth": {"about": "Simulated every 25 °C. Growth is the metal's atoms a nm² in the last cycle, and counts from 0.15. It's unlimited, as in chemical vapour deposition, if it's over 30 or if a dose of the precursor by itself still deposits over a quarter as much after 200 to 1,900 s of it, on the shared steps, which lack any traps or routes that this cycle's add. That deposit may then still be changing, by tenfold or more. What one reactant deposits otherwise is named at about that share, and etching is a net loss of the metal. Such rates assume an endless supply of gas. Self-limited growth needn't be saturated, since the cycle may clear the residues that stop a reactant by itself. A window is where growth is self-limited, the metal's share of the deposit is within 9 at.% of the film's, the precursor doesn't go on depositing with its residues, and no foreign solid is named. One is named only if it's favoured at the end of every dose (in unlimited growth, of the precursor's), among the elements and the incomplete set of compounds, nearly all binary, that were calculated. The face also has to hold over one atom a nm² of each of its foreign elements, even if only in whole ligands, so a solid may be favoured within a window too. Of several, the one that gains most for each of its atoms is named, though another may be more stable. All four functionals put every checked deposition from a halide, a carbonyl or RuO4 too far uphill, by about half of its enthalpy's mean size, so a lack of growth, or etching, may be false even where they agree.", "doubt": "For this halide the functionals may err downhill. rev-vdW-DF2's enthalpy of 1/2 [CoCl2]2(g) → Co(s) + Cl2(g) at 25 °C is 0.99 eV, 40% under ωB97M-V's 1.66 (which uses the metal's measured sublimation), and optB88-vdW's is near it. So their growth, above all by the precursor alone, may be false or begin too cold. In rev-vdW-DF2 CoCl2's dose is over 10,000 times its vapour pressure at 50 to 225 °C, so it would probably just condense there. The model doesn't let it, so any growth there may be false.", "rev-vdW-DF2": {"outcomes": {"50 to 100 °C": "no growth of Co", "125 to 200 °C": "no growth of Co, with solid CoCl2 favoured", "225 to 275 °C": "no growth of Co", "300 to 450 °C": "unlimited growth", "475 to 650 °C": "unlimited growth, with solid C favoured"}, "°C": [100, 150, 200, 250, 300, 350, 400], "Co in a cycle": [0, 0, 0, 0.035, 0.23, 1.8, 9.1], "Co from the precursor alone": [0, 0, 0, 0.024, 0.23, 1.8, 9.1], "at_275_°C_where_the_cycles_give_no_growth": {"left_on_each_nm2": {"Cl*": 8.7}, "most_limiting_step": "2 Cl* → Cl2(g), in the dose and purge of CoCl2. Its barrier on the bare face is 4.75 eV. Made ten times faster both ways, it raises the growth a few cycles later from 0.083 to 0.27, the most of 3 tried that pile up no residue. Over the last 20 of 200 more cycles the mean growth is 0.27 with that haste, and 0.083 without."}}, "r²SCAN+rVV10": {"outcomes": {"50 to 225 °C": "no growth of Co, with solid CoCl2 favoured", "250 to 400 °C": "no growth of Co", "425 to 650 °C": "no growth of Co, with solid C favoured"}, "°C": [100, 150, 200, 250, 300, 350, 400], "Co in a cycle": [0, 0, 0, 0, 0, 0, 0], "Co from the precursor alone": [0, 0, 0, 0, 0, 0, 0], "at_400_°C_where_the_cycles_give_no_growth": {"left_on_each_nm2": {"Cl*": 7.8, "C*": 0.23, "C2*": 0.2}}}, "optB88-vdW": {"outcomes": {"50 to 250 °C": "no growth of Co, with solid CoCl2 favoured", "275 to 325 °C": "no growth of Co", "350 to 450 °C": "unlimited growth", "475 to 650 °C": "unlimited growth, with solid C favoured"}, "°C": [100, 150, 200, 250, 300, 350, 400], "Co in a cycle": [0, 0, 0, 0.0074, 0.057, 0.33, 1.0], "Co from the precursor alone": [0, 0, 0, 0.0066, 0.057, 0.33, 1.0], "at_325_°C_where_the_cycles_give_no_growth": {"left_on_each_nm2": {"Cl*": 8.2}, "most_limiting_step": "2 Cl* → Cl2(g), in the dose and purge of CoCl2. Its barrier on the bare face is 4.73 eV. Made ten times faster both ways, it raises the growth a few cycles later from 0.15 to 0.96, the most of 2 tried that pile up no residue. Over the last 20 of 200 more cycles the mean growth is 0.96 with that haste, and 0.15 without."}}, "RPBE": {"outcomes": {"50 to 650 °C": "no growth of Co"}, "°C": [100, 150, 200, 250, 300, 350, 400], "Co in a cycle": [0, 0, 0, 0, 0, 0, 0], "Co from the precursor alone": [0, 0, 0, 0, 0, 0, 0], "at_400_°C_where_the_cycles_give_no_growth": {"left_on_each_nm2": {"Cl*": 4.0}, "most_limiting_step": "2 Cl* → Cl2(g), in the dose and purge of CoCl2. Its barrier on the bare face is 3.79 eV. Made ten times faster both ways, it raises the growth a few cycles later from 0.00036 to 0.0032, the most of 4 tried that pile up no residue. Over the last 20 of 200 more cycles the mean growth is 0.0032 with that haste, and 0.00036 without."}}, "rev-vdW-DF2, if every adsorbate crowds every other": {"50 to 100 °C": "no growth of Co", "125 to 200 °C": "no growth of Co, with solid CoCl2 favoured", "225 to 275 °C": "no growth of Co", "300 to 575 °C": "unlimited growth", "600 to 650 °C": "unlimited growth, with solid C favoured"}, "rev-vdW-DF2, if a metal atom can join or leave the film with one halogen, as at a kink": {"50 to 175 °C": "no growth of Co, with solid CoCl2 favoured", "200 to 250 °C": "no growth of Co", "275 °C": "unlimited growth, with solid CoCl2 favoured", "300 to 450 °C": "unlimited growth", "475 to 650 °C": "unlimited growth, with solid C favoured"}}, "one_simulated_cycle": {"about": "Cycle 40 of rev-vdW-DF2's simulation at 300 °C, on each nm². Only the largest amounts are given.", "doses": [{"dose": "CoCl2", "gases_given_off_less_taken_up": {"Cl2(g)": 0.23, "[CoCl2]2(g)": -0.12, "CoCl2(g)": -0.064}, "left_after_its_purge": {"Cl*": 8.7}}, {"dose": "(CH3)2NNH2", "gases_given_off_less_taken_up": {"CoCl2(g)": 0.067}, "left_after_its_purge": {"Cl*": 8.5}}]}, "simulated_window_up_to_400_°C": {"rev-vdW-DF2": "none", "r²SCAN+rVV10": "none", "optB88-vdW": "none", "RPBE": "none", "agreement": "No functional has one.", "rev-vdW-DF2, if every adsorbate crowds every other": "none", "rev-vdW-DF2, if the steps whose tops weren't found have no barrier": "none", "rev-vdW-DF2, if a metal atom can join or leave the film with one halogen, as at a kink": "none"}}